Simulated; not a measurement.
{"formula": "Tl3PS4", "space_group": "Pnma", "property": "the gap's shift by zero-point motion and by warming, and its slope", "method": {"name": "the gap with temperature, starting from the crystal as relaxed in r²SCAN+rVV10", "program": "VASP 6.6.1; our DFT code; the learned potential PET-OMAD; the learned potential PET-MAD", "settings": {"functional": "r2SCAN"}, "run_in": "r²SCAN", "in_general": "Second-order perturbation theory (Allen, Heine and Cardona, non-adiabatic) shifts the ground state's band edges by PBEsol's or r²SCAN's harmonic phonons, corrected for long polar waves. Thermal expansion comes from a learned potential, which relaxes the crystal itself, and its effect from the ground state's method. Anharmonicity, spin–orbit coupling and excitons are omitted. PBE's zero-point shifts mostly lie within 25% of measured ones (Miglio and others, 2020), and slopes are usually too gentle. A run that names no functional takes r²SCAN where the tool allows that for the crystal, and otherwise PBEsol. In our tests on 15 crystals, r²SCAN's zero-point shifts were 40% over measured ones at the median. PBEsol's shifts are ABINIT's or Quantum ESPRESSO 7.5's, with our own pseudopotentials. r²SCAN's are VASP's, from displaced supercells. Our scripts join the sums and work out α, the expansion, supercells' force constants and, outside ABINIT, the longest waves."}, "values": {"zero-point_shift_of_the_gap_with_r²SCAN's_phonons_in_meV": null, "shift_of_the_gap_at_300_K_from_the_static_crystal's_with_r²SCAN's_phonons_in_meV": null, "change_of_the_gap_with_temperature_near_300_K_with_r²SCAN's_phonons_in_meV/K": null, "change_of_the_gap_with_temperature_near_300_K_at_a_fixed_lattice_with_r²SCAN's_phonons_in_meV/K": null, "zero-point_shift_of_the_gap_at_a_fixed_lattice_with_r²SCAN's_phonons_in_meV": null, "shift_of_the_gap_at_300_K_at_a_fixed_lattice_with_r²SCAN's_phonons_in_meV": null, "band_gap_at_300_K_with_r²SCAN's_phonons_in_eV": null, "Fröhlich_coupling_α_of_the_more_strongly_coupled_carrier_with_r²SCAN's_phonons": null}, "structure": {"cell": {"a": 8.758, "b": 10.754, "c": 8.992}, "sites": [["Tl", "4c", 0.1172, 0.25, 0.1114], ["Tl", "8d", 0.0571, 0.5474, 0.3029], ["P", "4c", 0.2222, 0.25, 0.5284], ["S", "4c", 0.0068, 0.25, 0.4396], ["S", "4c", 0.2003, 0.25, 0.7576], ["S", "8d", 0.161, 0.5939, 0.9659]], "relaxed_in": "r²SCAN+rVV10", "starting_structure": "a measured one from the Crystallography Open Database"}, "notes_on_the_results": {"notes": ["The gap with temperature, by the non-adiabatic theory of Allen, Heine and Cardona in VASP, with r²SCAN's electrons and harmonic phonons in the ground state's own cell: no result. In r²SCAN a phonon branch is imaginary or nearly so between the wave vectors that were calculated. Either the crystal is close to a distortion or the interpolation fails, and harmonic averages can't be trusted. A second run, in a wider supercell, could outlast the 20 hours that a run is given here."]}, "run_times": {"this_calculation": ["Our DFT code, r²SCAN single point (32 atoms, 3×3×3 k-mesh): 20 s on 4 vCPUs (AMD EPYC).", "Our DFT code, r²SCAN DFPT permittivity and Born charges with their ground state (32 atoms, 3×3×3 k-mesh, further k-points of its own for the field's response): 34 s on 16 vCPUs (AMD EPYC).", "The learned potential PET-OMAD, relaxation, and quasi-harmonic phonons in supercells (32-atom unit cell): 3.0 min on 16 vCPUs (AMD EPYC).", "Our DFT code, r²SCAN+rVV10 single point, 7 runs (32 atoms, 54 k-points): 10 to 14 s each on 16 vCPUs (AMD EPYC), summing to 78 s.", "Our DFT code, r²SCAN+rVV10 single point with band energies, 7 runs (32 atoms, bands at 22 k-points): from 14 s (3×3×3 k-mesh) to 20 s (18 k-points) on 16 vCPUs, summing to 1.9 min.", "The learned potential PET-MAD, relaxation, and quasi-harmonic phonons in supercells (32-atom unit cell): 3.8 min on 16 vCPUs (AMD EPYC)."]}}